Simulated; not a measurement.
{"material": "Ni₂B on Si(110)", "family": "metallic compounds on silicon and germanium", "design": {"semiconductor": "Si", "face": "(110)", "contact": "Ni2B"}, "name": "Ni₂B on Si(110)", "semiconductor": "Si", "semiconductor_face": "(110)", "contact": "Ni2B", "contact_structure": "relaxed from COD 1511265", "contact_space_group": "I4/mcm", "spin": "none, so any magnetic order is left out", "terminating_element": null, "segregated_element": null, "method": "Periodic cells of alternating semiconductor and contact, each with two interfaces and its own orientation of the contact, which takes the strain. The learned potential PET-MAD chose each cell's endings and arrangement. Our DFT code then relaxed all but the semiconductor's middle in r²SCAN (PAW, 480 eV). A barrier joins r²SCAN's Fermi level to the bulk's HSE06 band edges through the electrostatic potential in that middle, with spin–orbit coupling in the valence edge. It and the interface energy are means of the cell's two interfaces. The interface energy is against the bulk semiconductor and the strained contact, whose strain energy is the learned potential's, at the chemical potentials given, and against the pure element for any added atoms. A relaxation has settled once its forces are under 0.12 eV/Å and the next step promises under 0.03 eV, or once they are under 0.35 eV/Å and two steps have gained under 0.03 eV.", "check_against_measurements": {"summary": "This method failed its comparison with measurements on such contacts. Against published barriers of 12 compound contacts on Si and Ge, half of them sputtered nitrides and most with one reading, it was 0.30 eV off (root mean square). The difference between two contacts was 0.36 eV off, which is worse than the 0.26 eV of predicting none, and had the right sign in only 7 of 18 pairs that differ by 0.2 eV or more. Three of the nitrides, including the worst miss, had an amorphous layer at the interface, which the calculation lacks, but it fails without them too. SiGe and interface energies are unchecked. So these values are this method's, and aren't known to be a real contact's.", "properties": {}}, "notes": ["every interface is clean and at 0 K; the search lets the outer 3 to 4 Å of each crystal mix, which for a reactive metal can take up most or all of the contact, as that may be only 11 Å thick", "the search is short and can miss the lowest arrangement, and the barriers have no image lowering or band bending", "the k-mesh is shifted to leave out the zone's centre, so states at a band's very edge aren't sampled; a negative barrier means that the Fermi level lies in the band, and its size is rough", "VASP supplied the band edges' small steps from the k-mesh to the true extrema, and the spin–orbit shift"], "caution": "Some of these results are doubtful; see the notes after them.", "electron_barrier_eV": 0.57, "hole_barrier_eV": 0.55, "hse06_band_gap_eV": 1.12, "interface_energy_J_per_m2": 0.46, "values_are": "means over the cells", "cells_without_a_result": 0, "barrier_standard_error_eV": 0.08, "barrier_standard_error_is": "from the 0.14 eV by which such a contact's cells usually scatter", "chemical_potentials_against_the_elements_eV": {"Si": 0.0, "Ni": -0.22, "B": -0.43}, "cells": [{"contact_face": "(100)", "contact_strains_percent": [2.8, -2.0], "area_angstrom2": 83.7, "formula": "B40Ni98Si105", "electron_barrier_eV": 0.51, "hole_barrier_eV": 0.61, "interface_energy_J_per_m2": 0.56, "rough_electron_barriers_at_the_semiconductors_upper_and_lower_faces_from_the_field_in_its_middle_eV": [0.45, 0.57], "k_mesh": [4, 2, 1], "largest_force_eV_per_angstrom": 0.07, "relaxation_settled": true, "thickest_mixed_layer_angstrom": 1.8, "contact_atoms": 138, "contact_atoms_over_3.6_angstrom_from_the_semiconductors": 88, "structure_from_the_learned_potential": {"lattice_angstrom": [[3.846, 5.44, 0.0], [-11.539, 5.44, 0.0], [-1.437, 0.667, 39.092]], "species": ["Ni", "Ni", "Ni", "Ni", "Ni", "Ni", "Ni", "Ni", "Ni", "Ni", "Ni", "Ni", "Ni", "Ni", "Ni", "Ni", "B", "B", "B", "B", "B", "B", "B", "B", "Ni", "Ni", "Ni", "Ni", "Ni", "Ni", "Ni", "Ni", "Ni", "Si", "Ni", "Ni", "Ni", "Ni", "Ni", "Ni", "Si", "Si", "Si", "Si", "Si", "Si", "Si", "Si", "Ni", "Si", "Si", "Si", "Si", "Si", "Si", "Si", "Si", "Si", "Si", "Si", "Si", "Si", "Si", "Si", "Si", "Si", "Si", "Si", "Si", "Si", "Si", "Si", "Si", "Si", "Si", "Si", "Si", "Si", "Si", "Si", "Si", "Si", "Si", "Si", "Si", "Si", "Si", "Si", "Si", "Si", "Si", "Si", "Si", "Si", "Si", "Si", "Si", "Si", "Si", "Si", "Si", "Si", "Si", "Si", "Si", "Si", "Si", "Si", "Si", "Si", "Si", "Si", "Si", "Si", "Si", "Si", "Si", "Si", "Si", "Si", "Si", "Si", "Si", "Si", "Si", "Si", "Si", "Si", "Si", "Si", "Si", "Si", "Si", "Si", "Si", "Si", "Si", "Ni", "Si", "Si", "Ni", "Si", "Si", "Si", "Si", "Si", "Si", "Ni", "Ni", "Ni", "Ni", "Ni", "Ni", "Ni", "Ni", "Ni", "Ni", "Ni", "Ni", "Ni", "Ni", "Ni", "Ni", "B", "B", "B", "B", "B", "B", "B", "B", "Ni", "Ni", "Ni", "Ni", "Ni", "Ni", "Ni", "Ni", "Ni", "Ni", "Ni", "Ni", "Ni", "Ni", "Ni", "Ni", "B", "B", "B", "B", "B", "B", "B", "B", "Ni", "Ni", "Ni", "Ni", "Ni", "Ni", "Ni", "Ni", "Ni", "Ni", "Ni", "Ni", "Ni", "Ni", "Ni", "Ni", "B", "B", "B", "B", "B", "B", "B", "B", "Ni", "Ni", "Ni", "Ni", "Ni", "Ni", "Ni", "Ni", "Ni", "Ni", "Ni", "Ni", "Ni", "Ni", "Ni", "Ni", "B", "B", "B", "B", "B", "B", "B", "B"], "cartesian_positions_angstrom": [[-4.39, 4.662, -16.291], [-7.477, 10.319, -16.308], [1.378, 1.942, -16.308], [-5.392, 8.722, -16.265], [-0.722, 3.539, -16.247], [0.427, 6.06, -16.24], [-1.712, 7.585, -16.238], [-6.546, 6.167, -16.24], [-7.81, 8.071, -15.499], [1.66, 4.184, -15.448], [-1.01, 1.327, -15.423], [-8.918, 5.489, -15.42], [-3.106, 2.852, -15.392], [-1.957, 5.379, -15.382], [-6.913, 3.908, -15.361], [-4.194, 6.877, -15.352], [-5.533, 5.24, -14.713], [-6.088, 7.523, -14.687], [-4.986, 3.392, -14.648], [-10.726, 6.107, -14.646], [-6.436, 9.496, -14.625], [0.359, 2.736, -14.612], [-0.608, 6.83, -14.58], [-0.101, 4.851, -14.57], [-9.402, 7.412, -13.962], [3.324, 4.836, -13.957], [-3.658, 4.969, -13.844], [-1.373, 3.399, -13.788], [1.234, 6.264, -13.746], [-2.465, 7.404, -13.736], [-7.244, 5.951, -13.712], [-4.742, 8.69, -13.645], [-7.26, 8.262, -12.993], [-5.107, 6.518, -12.976], [-3.887, 2.685, -12.942], [1.114, 3.966, -12.955], [-5.798, 4.233, -12.868], [-1.102, 5.648, -12.869], [-9.818, 5.186, -12.836], [-0.018, 1.602, -12.813], [-2.915, 4.463, -11.804], [-7.711, 4.582, -11.782], [-9.357, 7.669, -11.808], [-2.051, 2.011, -11.783], [-8.202, 10.073, -11.796], [-1.694, 7.744, -11.604], [-0.493, 3.936, -11.449], [-5.819, 8.629, -11.399], [-3.93, 7.344, -11.254], [-3.749, 5.423, -9.748], [-7.602, 5.559, -9.644], [-9.603, 6.793, -9.64], [-5.676, 6.947, -9.641], [3.815, 5.423, -9.625], [-2.026, 1.213, -9.581], [-0.079, 5.277, -9.527], [-1.887, 6.823, -9.487], [-7.647, 4.161, -7.726], [-3.834, 4.118, -7.738], [-1.983, 2.667, -7.713], [-9.616, 8.144, -7.707], [-7.682, 9.49, -7.715], [-5.702, 8.21, -7.673], [-5.756, 2.79, -7.641], [-0.041, 3.986, -7.613], [-5.745, 6.82, -5.77], [-1.916, 6.81, -5.761], [-9.612, 6.792, -5.774], [-1.942, 1.335, -5.768], [-7.673, 5.465, -5.766], [-3.835, 5.453, -5.784], [-11.54, 5.429, -5.787], [-0.017, 5.422, -5.754], [-7.693, 4.08, -3.846], [-3.846, 4.08, -3.846], [-7.693, 9.519, -3.846], [0.0, 4.08, -3.846], [-5.77, 8.159, -3.846], [-5.77, 2.72, -3.846], [-9.616, 8.159, -3.846], [-1.923, 2.72, -3.846], [-5.77, 6.8, -1.923], [-1.923, 6.8, -1.923], [-9.616, 6.8, -1.923], [-1.923, 1.36, -1.923], [-7.693, 5.44, -1.923], [-3.846, 5.44, -1.923], [-11.539, 5.44, -1.923], [0.0, 5.44, -1.923], [-7.693, 4.08, 0.0], [-3.846, 4.08, 0.0], [-7.693, 9.519, 0.0], [0.0, 4.08, 0.0], [-5.77, 8.159, 0.0], [-5.77, 2.72, 0.0], [-9.616, 8.159, 0.0], [-1.923, 2.72, 0.0], [-5.77, 6.8, 1.923], [-1.923, 6.8, 1.923], [-9.616, 6.8, 1.923], [-1.923, 1.36, 1.923], [-7.693, 5.44, 1.923], [-3.846, 5.44, 1.923], [-11.539, 5.44, 1.923], [0.0, 5.44, 1.923], [-7.693, 4.08, 3.846], [-3.846, 4.08, 3.846], [-7.693, 9.519, 3.846], [0.0, 4.08, 3.846], [-5.77, 8.159, 3.846], [-5.77, 2.72, 3.846], [-9.616, 8.159, 3.846], [-1.923, 2.72, 3.846], [-5.768, 6.796, 5.768], [-1.907, 6.808, 5.769], [-9.637, 6.764, 5.758], [-1.934, 1.367, 5.774], [-7.694, 5.438, 5.764], [-3.838, 5.46, 5.772], [-11.567, 5.421, 5.767], [0.002, 5.435, 5.786], [-7.723, 9.44, 7.644], [-1.938, 2.759, 7.685], [-7.69, 4.068, 7.677], [-5.748, 2.743, 7.681], [-5.761, 8.155, 7.693], [1.878, 2.672, 7.685], [-0.003, 4.07, 7.722], [-3.849, 4.123, 7.718], [-1.943, 1.36, 9.548], [3.74, 5.313, 9.559], [-7.718, 5.458, 9.567], [-9.745, 6.716, 9.593], [-1.833, 6.834, 9.598], [-3.78, 5.505, 9.643], [-5.795, 6.865, 9.657], [0.046, 5.408, 9.661], [-9.509, 5.224, 11.378], [-8.383, 9.474, 11.476], [-5.453, 2.764, 11.509], [-4.248, 6.759, 11.497], [-7.491, 4.333, 11.599], [-5.868, 8.26, 11.608], [-1.956, 2.195, 11.74], [-9.845, 7.542, 11.815], [-3.84, 4.504, 11.84], [0.47, 4.608, 11.877], [-7.769, 7.006, 12.816], [-1.894, 4.222, 12.87], [2.511, 5.612, 12.972], [-0.142, 2.612, 12.966], [-5.908, 5.245, 12.953], [-1.029, 6.596, 13.025], [-3.109, 8.203, 13.122], [-6.94, 9.439, 13.128], [-3.416, 5.902, 13.733], [-10.375, 6.239, 13.743], [-8.24, 4.746, 13.754], [-5.529, 7.52, 13.77], [-4.617, 3.406, 13.818], [-9.185, 8.759, 13.828], [-2.459, 2.029, 13.916], [0.206, 4.837, 14.024], [-6.904, 6.13, 14.572], [-7.375, 8.078, 14.604], [-0.633, 1.357, 14.645], [-1.64, 5.411, 14.65], [-6.431, 4.112, 14.635], [-2.07, 7.361, 14.665], [-7.898, 10.311, 14.677], [-1.134, 3.416, 14.715], [-8.735, 6.7, 15.398], [-5.064, 5.526, 15.417], [-2.98, 3.981, 15.441], [-6.026, 9.617, 15.428], [0.708, 2.81, 15.46], [-3.92, 8.05, 15.446], [-0.255, 6.887, 15.496], [1.867, 5.369, 15.509], [-6.325, 7.374, 16.251], [-7.475, 4.859, 16.253], [-8.426, 8.924, 16.26], [-5.375, 3.3, 16.273], [-2.675, 6.198, 16.288], [-11.116, 6.028, 16.29], [-1.706, 2.157, 16.325], [-0.552, 4.656, 16.356], [1.287, 4.067, 17.095], [-3.546, 2.726, 17.095], [-4.506, 6.79, 17.071], [-9.296, 5.425, 17.062], [-9.767, 7.479, 17.097], [0.79, 6.127, 17.15], [-4.032, 4.75, 17.105], [-4.979, 8.834, 17.087], [-0.064, 2.622, 17.936], [-1.054, 6.703, 17.942], [-5.857, 5.334, 17.913], [-6.805, 9.409, 17.909], [-2.2, 4.175, 17.944], [-3.149, 8.252, 17.92], [-7.942, 6.885, 17.905], [2.639, 5.535, 17.936], [0.222, 4.858, 18.751], [-4.591, 3.499, 18.746], [-5.547, 7.564, 18.728], [-10.342, 6.205, 18.72], [2.336, 3.29, 18.727], [-2.482, 1.941, 18.748], [-3.454, 6.024, 18.738], [-8.256, 4.655, 18.727], [-0.641, 1.358, 19.538], [-1.619, 5.452, 19.553], [-6.427, 4.07, 19.551], [-7.377, 8.133, 19.538], [-7.85, 10.18, 19.561], [-1.132, 3.404, 19.574], [-2.101, 7.488, 19.585], [-6.899, 6.101, 19.574], [1.856, 5.347, 20.37], [-2.965, 3.995, 20.392], [-3.936, 8.045, 20.391], [-8.73, 6.677, 20.38], [-0.258, 6.908, 20.396], [-5.065, 5.534, 20.387], [-6.024, 9.588, 20.38], [0.707, 2.809, 20.37], [-1.702, 2.143, 21.18], [-2.654, 6.223, 21.218], [-7.484, 4.83, 21.207], [-8.439, 8.919, 21.168], [0.414, 0.566, 21.171], [-0.557, 4.666, 21.184], [-5.365, 3.307, 21.214], [-6.343, 7.363, 21.214], [1.266, 4.098, 21.964], [-3.52, 2.747, 22.021], [-4.501, 6.799, 22.044], [-9.317, 5.39, 22.018], [-9.791, 7.435, 22.012], [0.8, 6.136, 22.029], [-3.99, 4.77, 22.053], [-4.99, 8.791, 22.055]]}, "structure_relaxed_in_r2scan": {"lattice_angstrom": [[3.846, 5.44, 0.0], [-11.539, 5.44, 0.0], [-1.446, 0.679, 39.078]], "species": ["Ni", "Ni", "Ni", "Ni", "Ni", "Ni", "Ni", "Ni", "Ni", "Ni", "Ni", "Ni", "Ni", "Ni", "Ni", "Ni", "B", "B", "B", "B", "B", "B", "B", "B", "Ni", "Ni", "Ni", "Ni", "Ni", "Ni", "Ni", "Ni", "Ni", "Si", "Ni", "Ni", "Ni", "Ni", "Ni", "Ni", "Si", "Si", "Si", "Si", "Si", "Si", "Si", "Si", "Ni", "Si", "Si", "Si", "Si", "Si", "Si", "Si", "Si", "Si", "Si", "Si", "Si", "Si", "Si", "Si", "Si", "Si", "Si", "Si", "Si", "Si", "Si", "Si", "Si", "Si", "Si", "Si", "Si", "Si", "Si", "Si", "Si", "Si", "Si", "Si", "Si", "Si", "Si", "Si", "Si", "Si", "Si", "Si", "Si", "Si", "Si", "Si", "Si", "Si", "Si", "Si", "Si", "Si", "Si", "Si", "Si", "Si", "Si", "Si", "Si", "Si", "Si", "Si", "Si", "Si", "Si", "Si", "Si", "Si", "Si", "Si", "Si", "Si", "Si", "Si", "Si", "Si", "Si", "Si", "Si", "Si", "Si", "Si", "Si", "Si", "Si", "Si", "Si", "Ni", "Si", "Si", "Ni", "Si", "Si", "Si", "Si", "Si", "Si", "Ni", "Ni", "Ni", "Ni", "Ni", "Ni", "Ni", "Ni", "Ni", "Ni", "Ni", "Ni", "Ni", "Ni", "Ni", "Ni", "B", "B", "B", "B", "B", "B", "B", "B", "Ni", "Ni", "Ni", "Ni", "Ni", "Ni", "Ni", "Ni", "Ni", "Ni", "Ni", "Ni", "Ni", "Ni", "Ni", "Ni", "B", "B", "B", "B", "B", "B", "B", "B", "Ni", "Ni", "Ni", "Ni", "Ni", "Ni", "Ni", "Ni", "Ni", "Ni", "Ni", "Ni", "Ni", "Ni", "Ni", "Ni", "B", "B", "B", "B", "B", "B", "B", "B", "Ni", "Ni", "Ni", "Ni", "Ni", "Ni", "Ni", "Ni", "Ni", "Ni", "Ni", "Ni", "Ni", "Ni", "Ni", "Ni", "B", "B", "B", "B", "B", "B", "B", "B"], "cartesian_positions_angstrom": [[-4.392, 4.647, -16.302], [-7.463, 10.31, -16.278], [1.374, 1.94, -16.285], [-5.375, 8.722, -16.247], [-0.716, 3.528, -16.248], [0.431, 6.051, -16.249], [-1.704, 7.58, -16.249], [-6.542, 6.159, -16.247], [-7.798, 8.058, -15.481], [1.672, 4.191, -15.439], [-1.018, 1.31, -15.425], [-8.908, 5.495, -15.405], [-3.107, 2.842, -15.405], [-1.958, 5.366, -15.42], [-6.908, 3.905, -15.367], [-4.178, 6.857, -15.379], [-5.521, 5.254, -14.723], [-6.058, 7.498, -14.691], [-4.973, 3.388, -14.661], [-10.725, 6.116, -14.637], [-6.426, 9.484, -14.62], [0.357, 2.744, -14.616], [-0.595, 6.81, -14.597], [-0.106, 4.844, -14.59], [-9.402, 7.426, -13.927], [3.331, 4.835, -13.912], [-3.643, 4.962, -13.859], [-1.397, 3.396, -13.806], [1.242, 6.269, -13.743], [-2.448, 7.392, -13.786], [-7.248, 5.941, -13.707], [-4.697, 8.658, -13.628], [-7.199, 8.242, -13.02], [-5.08, 6.497, -12.97], [-3.879, 2.684, -12.957], [1.055, 3.976, -12.992], [-5.804, 4.214, -12.899], [-1.111, 5.634, -12.89], [-9.793, 5.182, -12.87], [-0.04, 1.602, -12.833], [-2.93, 4.446, -11.798], [-7.699, 4.597, -11.783], [-9.379, 7.785, -11.777], [-2.06, 2.039, -11.767], [-8.114, 9.964, -11.75], [-1.709, 7.706, -11.651], [-0.522, 3.937, -11.452], [-5.802, 8.666, -11.392], [-3.949, 7.369, -11.219], [-3.772, 5.413, -9.741], [-7.612, 5.567, -9.643], [-9.613, 6.81, -9.636], [-5.677, 6.933, -9.632], [3.818, 5.43, -9.607], [-2.038, 1.205, -9.576], [-0.097, 5.263, -9.522], [-1.902, 6.814, -9.497], [-7.655, 4.16, -7.725], [-3.837, 4.124, -7.731], [-1.997, 2.662, -7.708], [-9.619, 8.152, -7.699], [-7.684, 9.498, -7.697], [-5.712, 8.207, -7.676], [-5.761, 2.787, -7.65], [-0.054, 3.981, -7.607], [-5.746, 6.822, -5.771], [-1.917, 6.815, -5.763], [-9.614, 6.798, -5.775], [-1.951, 1.334, -5.767], [-7.676, 5.465, -5.769], [-3.836, 5.453, -5.78], [-11.544, 5.434, -5.781], [-0.024, 5.418, -5.754], [-7.693, 4.08, -3.846], [-3.846, 4.08, -3.846], [-7.693, 9.519, -3.846], [0.0, 4.08, -3.846], [-5.77, 8.159, -3.846], [-5.77, 2.72, -3.846], [-9.616, 8.159, -3.846], [-1.923, 2.72, -3.846], [-5.77, 6.8, -1.923], [-1.923, 6.8, -1.923], [-9.616, 6.8, -1.923], [-1.923, 1.36, -1.923], [-7.693, 5.44, -1.923], [-3.846, 5.44, -1.923], [-11.539, 5.44, -1.923], [0.0, 5.44, -1.923], [-7.693, 4.08, 0.0], [-3.846, 4.08, 0.0], [-7.693, 9.519, 0.0], [0.0, 4.08, 0.0], [-5.77, 8.159, 0.0], [-5.77, 2.72, 0.0], [-9.616, 8.159, 0.0], [-1.923, 2.72, 0.0], [-5.77, 6.8, 1.923], [-1.923, 6.8, 1.923], [-9.616, 6.8, 1.923], [-1.923, 1.36, 1.923], [-7.693, 5.44, 1.923], [-3.846, 5.44, 1.923], [-11.539, 5.44, 1.923], [0.0, 5.44, 1.923], [-7.693, 4.08, 3.846], [-3.846, 4.08, 3.846], [-7.693, 9.519, 3.846], [0.0, 4.08, 3.846], [-5.77, 8.159, 3.846], [-5.77, 2.72, 3.846], [-9.616, 8.159, 3.846], [-1.923, 2.72, 3.846], [-5.767, 6.801, 5.771], [-1.908, 6.806, 5.77], [-9.636, 6.764, 5.76], [-1.934, 1.372, 5.776], [-7.69, 5.434, 5.767], [-3.841, 5.454, 5.772], [-11.57, 5.422, 5.764], [0.004, 5.432, 5.788], [-7.721, 9.44, 7.637], [-1.931, 2.755, 7.689], [-7.686, 4.066, 7.679], [-5.748, 2.734, 7.684], [-5.76, 8.153, 7.694], [1.874, 2.673, 7.679], [-0.003, 4.082, 7.73], [-3.848, 4.117, 7.711], [-1.928, 1.363, 9.561], [3.752, 5.295, 9.559], [-7.703, 5.452, 9.566], [-9.722, 6.709, 9.57], [-1.837, 6.835, 9.611], [-3.793, 5.515, 9.613], [-5.801, 6.877, 9.667], [0.046, 5.41, 9.683], [-9.553, 5.214, 11.311], [-8.446, 9.479, 11.477], [-5.422, 2.795, 11.519], [-4.178, 6.77, 11.456], [-7.51, 4.342, 11.616], [-5.816, 8.245, 11.637], [-1.923, 2.215, 11.741], [-9.85, 7.531, 11.82], [-3.819, 4.512, 11.834], [0.548, 4.55, 11.862], [-7.786, 7.023, 12.849], [-1.903, 4.216, 12.895], [2.542, 5.648, 12.968], [-0.124, 2.623, 12.983], [-5.904, 5.267, 12.959], [-1.076, 6.599, 13.042], [-3.113, 8.213, 13.112], [-6.941, 9.443, 13.091], [-3.436, 5.901, 13.737], [-10.361, 6.236, 13.756], [-8.227, 4.76, 13.77], [-5.55, 7.524, 13.801], [-4.628, 3.412, 13.824], [-9.181, 8.791, 13.835], [-2.481, 2.025, 13.907], [0.203, 4.86, 14.001], [-6.905, 6.136, 14.608], [-7.372, 8.121, 14.625], [-0.627, 1.375, 14.653], [-1.652, 5.398, 14.667], [-6.433, 4.102, 14.646], [-2.09, 7.387, 14.684], [-7.889, 10.301, 14.679], [-1.124, 3.401, 14.717], [-8.738, 6.713, 15.412], [-5.069, 5.532, 15.428], [-2.99, 3.974, 15.439], [-6.026, 9.624, 15.424], [0.719, 2.824, 15.462], [-3.924, 8.056, 15.452], [-0.267, 6.883, 15.498], [1.865, 5.369, 15.503], [-6.339, 7.379, 16.265], [-7.474, 4.869, 16.259], [-8.424, 8.938, 16.271], [-5.373, 3.302, 16.279], [-2.689, 6.195, 16.28], [-11.11, 6.036, 16.282], [-1.708, 2.149, 16.317], [-0.57, 4.658, 16.342], [1.282, 4.086, 17.099], [-3.545, 2.715, 17.097], [-4.514, 6.816, 17.078], [-9.294, 5.415, 17.069], [-9.771, 7.493, 17.109], [0.792, 6.114, 17.148], [-4.034, 4.752, 17.111], [-4.981, 8.835, 17.089], [-0.068, 2.624, 17.923], [-1.056, 6.699, 17.935], [-5.857, 5.336, 17.91], [-6.802, 9.418, 17.911], [-2.206, 4.168, 17.93], [-3.153, 8.254, 17.92], [-7.953, 6.891, 17.907], [2.643, 5.538, 17.931], [0.218, 4.855, 18.752], [-4.594, 3.496, 18.737], [-5.554, 7.565, 18.732], [-10.347, 6.211, 18.723], [2.329, 3.299, 18.731], [-2.484, 1.94, 18.747], [-3.451, 6.025, 18.728], [-8.256, 4.661, 18.726], [-0.642, 1.364, 19.538], [-1.617, 5.445, 19.546], [-6.426, 4.071, 19.543], [-7.381, 8.151, 19.538], [-7.852, 10.181, 19.564], [-1.132, 3.401, 19.57], [-2.098, 7.485, 19.576], [-6.906, 6.112, 19.569], [1.856, 5.35, 20.365], [-2.969, 3.987, 20.375], [-3.934, 8.052, 20.378], [-8.736, 6.687, 20.374], [-0.259, 6.903, 20.386], [-5.074, 5.532, 20.37], [-6.025, 9.601, 20.379], [0.701, 2.808, 20.359], [-1.706, 2.142, 21.184], [-2.66, 6.22, 21.191], [-7.491, 4.835, 21.198], [-8.438, 8.924, 21.176], [0.407, 0.574, 21.18], [-0.554, 4.666, 21.18], [-5.363, 3.305, 21.198], [-6.346, 7.368, 21.194], [1.269, 4.092, 21.97], [-3.523, 2.752, 22.004], [-4.506, 6.802, 22.015], [-9.32, 5.411, 22.009], [-9.8, 7.462, 22.005], [0.803, 6.122, 22.018], [-3.995, 4.766, 22.028], [-4.993, 8.797, 22.035]]}}, {"contact_face": "(101)", "contact_strains_percent": [2.8, -4.4], "area_angstrom2": 62.8, "formula": "B27Ni66Si84", "electron_barrier_eV": 0.61, "hole_barrier_eV": 0.51, "interface_energy_J_per_m2": 0.41, "k_mesh": [4, 4, 1], "largest_force_eV_per_angstrom": 0.068, "relaxation_settled": true, "thickest_mixed_layer_angstrom": 2.4, "contact_atoms": 93, "contact_atoms_over_3.6_angstrom_from_the_semiconductors": 45, "structure_from_the_learned_potential": {"lattice_angstrom": [[3.846, 5.44, 0.0], [-7.693, 5.44, 0.0], [2.878, -3.254, 38.705]], "species": ["Ni", "Ni", "Ni", "Ni", "Ni", "Ni", "Ni", "B", "B", "Ni", "B", "B", "Ni", "Ni", "Ni", "Ni", "Si", "Ni", "B", "Ni", "Ni", "Si", "Si", "Ni", "Ni", "Ni", "Si", "Si", "Ni", "Ni", "Si", "Si", "Si", "Si", "Si", "Si", "Si", "Si", "Si", "Si", "Si", "Si", "Si", "Si", "Si", "Si", "Si", "Si", "Si", "Si", "Si", "Si", "Si", "Si", "Si", "Si", "Si", "Si", "Si", "Si", "Si", "Si", "Si", "Si", "Si", "Si", "Si", "Si", "Si", "Si", "Si", "Si", "Si", "Si", "Si", "Si", "Si", "Si", "Si", "Si", "Si", "Si", "Si", "Si", "Si", "Si", "Si", "Si", "Si", "Si", "Si", "Si", "Si", "Si", "Si", "Si", "Si", "Si", "Si", "Si", "Si", "Si", "Si", "Ni", "Ni", "Si", "Si", "Ni", "Ni", "Si", "Ni", "Ni", "Si", "Si", "Ni", "Si", "Ni", "Ni", "Ni", "B", "B", "Ni", "Ni", "Ni", "Ni", "Ni", "Ni", "B", "B", "B", "B", "Ni", "Ni", "Ni", "Ni", "Ni", "Ni", "B", "B", "B", "B", "Ni", "Ni", "Ni", "Ni", "Ni", "Ni", "Ni", "Ni", "B", "B", "B", "B", "Ni", "Ni", "Ni", "Ni", "Ni", "Ni", "Ni", "Ni", "B", "B", "B", "B", "Ni", "Ni", "Ni", "Ni", "Ni", "Ni", "Ni", "Ni", "B", "B", "B", "B"], "cartesian_positions_angstrom": [[-1.644, 6.327, -15.627], [-1.642, 2.176, -15.588], [2.202, 3.554, -15.594], [-5.52, 4.842, -15.537], [-5.003, 6.965, -14.533], [-1.114, 4.302, -14.516], [2.706, 5.617, -14.41], [-3.02, 7.221, -14.426], [-2.872, 3.116, -14.291], [-1.086, 8.306, -14.27], [0.949, 4.423, -14.24], [-6.799, 5.825, -14.162], [0.448, 6.467, -14.074], [-3.462, 9.163, -13.995], [-3.423, 5.081, -13.913], [0.342, 2.452, -13.785], [-1.527, 6.289, -13.153], [-5.53, 4.773, -12.81], [-2.045, 4.111, -12.788], [2.229, 3.747, -12.616], [-3.564, 7.157, -12.459], [-5.722, 6.91, -12.391], [1.655, 6.18, -12.281], [-0.04, 4.64, -12.217], [-0.011, 0.422, -12.19], [-1.526, 8.02, -11.587], [-3.729, 4.021, -11.524], [-3.38, 9.237, -11.486], [-1.576, 2.732, -11.442], [-2.049, 5.464, -11.095], [0.646, 2.844, -11.049], [-0.015, 5.366, -9.859], [1.946, 6.745, -9.706], [-3.834, 10.749, -9.611], [-1.84, 7.087, -9.609], [-3.801, 5.592, -9.588], [-5.869, 6.807, -9.536], [-0.011, 4.085, -7.804], [-1.928, 2.706, -7.767], [-3.804, 4.146, -7.706], [-3.856, 9.473, -7.646], [1.901, 2.716, -7.631], [-1.875, 8.228, -7.607], [-1.895, 6.792, -5.751], [-5.774, 6.784, -5.74], [-1.933, 1.376, -5.798], [-3.828, 5.455, -5.756], [-0.015, 0.008, -5.763], [0.007, 5.418, -5.819], [-3.846, 4.08, -3.846], [-3.846, 9.519, -3.846], [0.0, 4.08, -3.846], [-1.923, 8.159, -3.846], [1.923, 2.72, -3.846], [-1.923, 2.72, -3.846], [-1.923, 6.8, -1.923], [-5.77, 6.8, -1.923], [-1.923, 1.36, -1.923], [-3.846, 5.44, -1.923], [0.0, 0.0, -1.923], [0.0, 5.44, -1.923], [-3.846, 4.08, 0.0], [-3.846, 9.519, 0.0], [0.0, 4.08, 0.0], [-1.923, 8.159, 0.0], [1.923, 2.72, 0.0], [-1.923, 2.72, 0.0], [-1.923, 6.8, 1.923], [-5.77, 6.8, 1.923], [-1.923, 1.36, 1.923], [-3.846, 5.44, 1.923], [0.0, 0.0, 1.923], [0.0, 5.44, 1.923], [-3.846, 4.08, 3.846], [-3.846, 9.519, 3.846], [0.0, 4.08, 3.846], [-1.923, 8.159, 3.846], [1.923, 2.72, 3.846], [-1.923, 2.72, 3.846], [-1.927, 6.782, 5.73], [-5.775, 6.803, 5.784], [-1.925, 1.364, 5.786], [-3.856, 5.442, 5.758], [-0.007, -0.002, 5.789], [0.003, 5.431, 5.782], [-1.947, 8.161, 7.614], [-3.861, 4.046, 7.651], [0.009, 4.073, 7.723], [-5.77, 8.148, 7.729], [-1.924, 2.721, 7.724], [-3.864, 9.534, 7.744], [-1.908, 6.708, 9.435], [-3.858, 5.444, 9.559], [0.017, 5.41, 9.67], [-5.793, 6.78, 9.675], [-0.049, 0.035, 9.689], [-1.961, 1.409, 9.686], [-1.994, 8.206, 11.162], [-3.875, 4.209, 11.515], [-3.928, 9.549, 11.627], [1.868, 2.638, 11.65], [0.013, 4.173, 11.702], [-1.92, 2.628, 11.767], [-4.15, 6.405, 12.178], [-0.364, 7.832, 12.789], [-2.824, 8.036, 13.372], [-0.595, 1.366, 13.317], [0.723, 5.542, 13.393], [-2.775, 4.287, 13.681], [-5.062, 4.916, 13.668], [-6.094, 7.073, 13.758], [-3.505, 10.165, 13.814], [-1.33, 6.07, 14.114], [2.019, 3.801, 14.284], [-0.399, 3.501, 14.443], [-2.867, 2.131, 14.577], [-3.69, 6.436, 14.617], [-1.296, 8.493, 14.986], [2.44, 5.872, 15.154], [-5.301, 7.426, 15.666], [-1.576, 4.594, 15.694], [-5.761, 5.362, 15.937], [-3.584, 8.563, 15.961], [0.197, 5.681, 16.014], [0.408, 1.759, 16.082], [-3.48, 4.433, 16.144], [-1.98, 6.596, 16.47], [-3.909, 10.538, 16.446], [-0.179, 3.677, 16.52], [-0.171, 7.782, 16.516], [-3.997, 6.447, 16.572], [-1.946, 2.584, 16.571], [1.855, 3.853, 16.589], [-1.515, 8.786, 17.62], [2.358, 5.962, 17.708], [-5.378, 7.245, 17.748], [-1.486, 4.633, 17.79], [-3.239, 7.539, 17.937], [-3.3, 3.426, 17.972], [0.583, 4.78, 17.969], [-7.119, 6.114, 17.925], [-3.757, 5.456, 18.326], [0.078, 6.79, 18.233], [0.084, 2.708, 18.308], [-3.764, 9.531, 18.225], [-1.954, 6.686, 19.363], [-2.002, 2.574, 19.356], [1.875, 3.939, 19.354], [-5.847, 5.292, 19.364], [-2.464, 8.662, 19.55], [-2.446, 4.597, 19.66], [1.393, 5.948, 19.596], [-6.292, 7.304, 19.663], [-4.232, 7.522, 19.852], [-4.273, 3.436, 19.832], [-0.382, 4.821, 19.892], [-0.411, 0.723, 19.857], [-3.736, 5.501, 20.989], [0.145, 6.901, 20.994], [0.12, 2.796, 20.968], [-3.704, 9.596, 20.967], [-5.497, 8.447, 21.201], [-5.488, 4.37, 21.246], [-1.686, 5.746, 21.201], [-1.664, 1.666, 21.26], [-5.981, 6.374, 21.506], [-2.1, 7.782, 21.503], [-2.169, 3.652, 21.503], [1.731, 5.045, 21.484], [-4.192, 7.576, 22.536], [-4.195, 3.519, 22.697], [-0.36, 4.905, 22.515], [-0.347, 0.804, 22.583], [-4.664, 9.673, 22.873], [-4.651, 5.522, 22.93], [-0.836, 6.906, 22.911], [-0.849, 2.793, 22.846]]}, "structure_relaxed_in_r2scan": {"lattice_angstrom": [[3.846, 5.44, 0.0], [-7.693, 5.44, 0.0], [2.867, -3.263, 38.698]], "species": ["Ni", "Ni", "Ni", "Ni", "Ni", "Ni", "Ni", "B", "B", "Ni", "B", "B", "Ni", "Ni", "Ni", "Ni", "Si", "Ni", "B", "Ni", "Ni", "Si", "Si", "Ni", "Ni", "Ni", "Si", "Si", "Ni", "Ni", "Si", "Si", "Si", "Si", "Si", "Si", "Si", "Si", "Si", "Si", "Si", "Si", "Si", "Si", "Si", "Si", "Si", "Si", "Si", "Si", "Si", "Si", "Si", "Si", "Si", "Si", "Si", "Si", "Si", "Si", "Si", "Si", "Si", "Si", "Si", "Si", "Si", "Si", "Si", "Si", "Si", "Si", "Si", "Si", "Si", "Si", "Si", "Si", "Si", "Si", "Si", "Si", "Si", "Si", "Si", "Si", "Si", "Si", "Si", "Si", "Si", "Si", "Si", "Si", "Si", "Si", "Si", "Si", "Si", "Si", "Si", "Si", "Si", "Ni", "Ni", "Si", "Si", "Ni", "Ni", "Si", "Ni", "Ni", "Si", "Si", "Ni", "Si", "Ni", "Ni", "Ni", "B", "B", "Ni", "Ni", "Ni", "Ni", "Ni", "Ni", "B", "B", "B", "B", "Ni", "Ni", "Ni", "Ni", "Ni", "Ni", "B", "B", "B", "B", "Ni", "Ni", "Ni", "Ni", "Ni", "Ni", "Ni", "Ni", "B", "B", "B", "B", "Ni", "Ni", "Ni", "Ni", "Ni", "Ni", "Ni", "Ni", "B", "B", "B", "B", "Ni", "Ni", "Ni", "Ni", "Ni", "Ni", "Ni", "Ni", "B", "B", "B", "B"], "cartesian_positions_angstrom": [[-1.632, 6.306, -15.627], [-1.649, 2.163, -15.599], [2.204, 3.539, -15.597], [-5.509, 4.829, -15.565], [-4.993, 6.948, -14.547], [-1.109, 4.276, -14.509], [2.703, 5.608, -14.418], [-3.006, 7.219, -14.44], [-2.887, 3.11, -14.318], [-1.092, 8.303, -14.272], [0.968, 4.432, -14.243], [-6.791, 5.807, -14.199], [0.447, 6.477, -14.054], [-3.458, 9.175, -14.017], [-3.408, 5.066, -13.925], [0.368, 2.458, -13.792], [-1.536, 6.27, -13.164], [-5.526, 4.754, -12.83], [-2.02, 4.117, -12.775], [2.252, 3.744, -12.624], [-3.541, 7.183, -12.481], [-5.685, 6.892, -12.422], [1.681, 6.145, -12.289], [-0.021, 4.629, -12.206], [0.016, 0.425, -12.227], [-1.52, 8.03, -11.588], [-3.719, 4.016, -11.54], [-3.37, 9.248, -11.484], [-1.582, 2.709, -11.455], [-2.039, 5.456, -11.09], [0.64, 2.789, -11.085], [-0.025, 5.38, -9.859], [1.93, 6.744, -9.687], [-3.865, 10.732, -9.587], [-1.89, 7.1, -9.606], [-3.816, 5.61, -9.593], [-5.899, 6.787, -9.513], [-0.018, 4.093, -7.808], [-1.941, 2.723, -7.751], [-3.821, 4.163, -7.708], [-3.864, 9.466, -7.627], [1.89, 2.713, -7.616], [-1.877, 8.23, -7.594], [-1.898, 6.79, -5.748], [-5.779, 6.78, -5.734], [-1.941, 1.379, -5.798], [-3.83, 5.456, -5.755], [-0.023, 0.009, -5.758], [0.002, 5.418, -5.821], [-3.846, 4.08, -3.846], [-3.846, 9.519, -3.846], [0.0, 4.08, -3.846], [-1.923, 8.159, -3.846], [1.923, 2.72, -3.846], [-1.923, 2.72, -3.846], [-1.923, 6.8, -1.923], [-5.77, 6.8, -1.923], [-1.923, 1.36, -1.923], [-3.846, 5.44, -1.923], [0.0, 0.0, -1.923], [0.0, 5.44, -1.923], [-3.846, 4.08, 0.0], [-3.846, 9.519, 0.0], [0.0, 4.08, 0.0], [-1.923, 8.159, 0.0], [1.923, 2.72, 0.0], [-1.923, 2.72, 0.0], [-1.923, 6.8, 1.923], [-5.77, 6.8, 1.923], [-1.923, 1.36, 1.923], [-3.846, 5.44, 1.923], [0.0, 0.0, 1.923], [0.0, 5.44, 1.923], [-3.846, 4.08, 3.846], [-3.846, 9.519, 3.846], [0.0, 4.08, 3.846], [-1.923, 8.159, 3.846], [1.923, 2.72, 3.846], [-1.923, 2.72, 3.846], [-1.929, 6.782, 5.733], [-5.776, 6.806, 5.785], [-1.92, 1.364, 5.785], [-3.86, 5.441, 5.752], [-0.005, -0.006, 5.791], [0.006, 5.432, 5.786], [-1.951, 8.153, 7.62], [-3.861, 4.034, 7.632], [0.012, 4.083, 7.728], [-5.77, 8.155, 7.726], [-1.92, 2.728, 7.716], [-3.863, 9.538, 7.747], [-1.925, 6.701, 9.442], [-3.866, 5.414, 9.517], [0.021, 5.432, 9.668], [-5.772, 6.786, 9.665], [-0.042, 0.064, 9.672], [-1.958, 1.437, 9.685], [-2.032, 8.182, 11.188], [-3.922, 4.24, 11.53], [-3.928, 9.576, 11.603], [1.888, 2.649, 11.647], [0.034, 4.166, 11.689], [-1.902, 2.641, 11.785], [-4.144, 6.42, 12.205], [-0.352, 7.874, 12.777], [-2.864, 8.066, 13.411], [-0.577, 1.413, 13.352], [0.716, 5.574, 13.363], [-2.724, 4.276, 13.694], [-5.035, 4.91, 13.695], [-6.072, 7.078, 13.776], [-3.497, 10.208, 13.8], [-1.311, 6.096, 14.14], [2.046, 3.85, 14.215], [-0.325, 3.543, 14.467], [-2.904, 2.132, 14.596], [-3.665, 6.43, 14.635], [-1.306, 8.48, 14.994], [2.432, 5.888, 15.152], [-5.284, 7.423, 15.666], [-1.56, 4.591, 15.703], [-5.76, 5.359, 15.965], [-3.574, 8.561, 15.963], [0.195, 5.685, 16.024], [0.41, 1.751, 16.06], [-3.479, 4.41, 16.138], [-1.997, 6.59, 16.495], [-3.915, 10.536, 16.443], [-0.166, 3.666, 16.538], [-0.177, 7.769, 16.534], [-4.001, 6.43, 16.579], [-1.945, 2.576, 16.566], [1.855, 3.858, 16.525], [-1.514, 8.779, 17.637], [2.359, 5.954, 17.709], [-5.374, 7.273, 17.739], [-1.482, 4.629, 17.79], [-3.24, 7.534, 17.946], [-3.294, 3.422, 17.978], [0.595, 4.767, 17.98], [-7.115, 6.115, 17.92], [-3.759, 5.454, 18.311], [0.078, 6.785, 18.249], [0.087, 2.686, 18.294], [-3.76, 9.534, 18.223], [-1.96, 6.671, 19.355], [-1.982, 2.571, 19.349], [1.882, 3.927, 19.339], [-5.831, 5.298, 19.361], [-2.458, 8.668, 19.566], [-2.448, 4.587, 19.651], [1.408, 5.956, 19.608], [-6.286, 7.309, 19.669], [-4.229, 7.518, 19.854], [-4.266, 3.432, 19.831], [-0.38, 4.817, 19.888], [-0.399, 0.71, 19.856], [-3.74, 5.501, 20.978], [0.131, 6.9, 20.978], [0.113, 2.794, 20.958], [-3.712, 9.596, 20.954], [-5.496, 8.441, 21.197], [-5.499, 4.363, 21.235], [-1.685, 5.74, 21.2], [-1.672, 1.647, 21.23], [-5.983, 6.374, 21.508], [-2.115, 7.772, 21.493], [-2.182, 3.643, 21.493], [1.707, 5.03, 21.474], [-4.193, 7.568, 22.55], [-4.203, 3.519, 22.686], [-0.371, 4.883, 22.508], [-0.351, 0.793, 22.568], [-4.68, 9.647, 22.855], [-4.664, 5.506, 22.905], [-0.841, 6.889, 22.881], [-0.853, 2.781, 22.82]]}}, {"contact_face": "(101)", "contact_strains_percent": [7.0, -2.1], "area_angstrom2": 83.7, "formula": "B34Ni81Si112", "electron_barrier_eV": 0.59, "hole_barrier_eV": 0.53, "interface_energy_J_per_m2": 0.42, "k_mesh": [4, 2, 1], "largest_force_eV_per_angstrom": 0.065, "relaxation_settled": true, "thickest_mixed_layer_angstrom": 2.6, "contact_atoms": 115, "contact_atoms_over_3.6_angstrom_from_the_semiconductors": 56, "structure_from_the_learned_potential": {"lattice_angstrom": [[3.846, 5.44, 0.0], [-11.539, 5.44, 0.0], [2.681, -3.238, 38.508]], "species": ["Ni", "Ni", "Ni", "Ni", "Ni", "Ni", "Ni", "Ni", "Ni", "B", "B", "B", "B", "B", "Ni", "Ni", "Ni", "Ni", "Ni", "Ni", "Si", "Ni", "Ni", "B", "Ni", "Ni", "Ni", "Ni", "Ni", "Si", "Ni", "Si", "Si", "Si", "Si", "Si", "Ni", "Si", "Ni", "Ni", "Ni", "B", "Si", "Si", "Si", "Si", "Si", "Si", "Si", "Si", "Si", "Si", "Si", "Si", "Si", "Si", "Si", "Si", "Si", "Si", "Si", "Si", "Si", "Si", "Si", "Si", "Si", "Si", "Si", "Si", "Si", "Si", "Si", "Si", "Si", "Si", "Si", "Si", "Si", "Si", "Si", "Si", "Si", "Si", "Si", "Si", "Si", "Si", "Si", "Si", "Si", "Si", "Si", "Si", "Si", "Si", "Si", "Si", "Si", "Si", "Si", "Si", "Si", "Si", "Si", "Si", "Si", "Si", "Si", "Si", "Si", "Si", "Si", "Si", "Si", "Si", "Si", "Si", "Si", "Si", "Si", "Si", "Si", "Si", "Si", "Si", "Si", "Si", "Si", "Si", "Si", "Si", "Si", "Si", "Si", "Si", "Si", "Si", "Si", "Ni", "Si", "Si", "Si", "Si", "Si", "Ni", "Si", "Si", "Ni", "Ni", "Ni", "Ni", "Ni", "B", "Ni", "Ni", "B", "Ni", "Ni", "Ni", "Ni", "Ni", "B", "B", "B", "Ni", "Ni", "B", "B", "Ni", "Ni", "Ni", "Ni", "Ni", "Ni", "Ni", "Ni", "B", "B", "B", "B", "B", "Ni", "Ni", "Ni", "Ni", "Ni", "Ni", "Ni", "Ni", "Ni", "Ni", "B", "B", "B", "B", "B", "Ni", "Ni", "Ni", "Ni", "Ni", "Ni", "Ni", "Ni", "Ni", "Ni", "B", "B", "B", "B", "B", "Ni", "Ni", "Ni", "Ni", "Ni", "Ni", "Ni", "Ni", "Ni", "Ni", "B", "B", "B", "B", "B"], "cartesian_positions_angstrom": [[-9.656, 5.927, -15.744], [-5.793, 7.02, -15.766], [1.871, 4.875, -15.7], [-1.994, 3.786, -15.65], [-5.635, 2.761, -15.647], [-3.982, 8.24, -14.77], [-7.862, 7.096, -14.708], [-0.195, 0.567, -14.607], [-0.186, 4.926, -14.479], [-0.569, 6.974, -14.514], [-0.673, 2.747, -14.478], [-8.351, 9.353, -14.478], [-4.519, 6.083, -14.451], [-8.377, 4.959, -14.446], [-4.038, 4.059, -14.28], [1.424, 2.891, -14.167], [-6.267, 9.35, -14.185], [-2.405, 6.134, -14.128], [-2.445, 1.668, -14.116], [-6.332, 4.918, -14.094], [-5.784, 2.882, -13.183], [-9.701, 6.167, -13.174], [-5.748, 7.153, -13.153], [-3.777, 7.174, -13.038], [-1.885, 3.829, -12.984], [1.925, 4.994, -12.944], [-7.972, 8.393, -12.684], [-0.34, 1.973, -12.605], [-4.199, 9.145, -12.576], [-7.623, 6.075, -12.528], [-0.52, 6.47, -12.508], [-3.359, 5.284, -12.234], [-7.54, 10.564, -12.116], [-0.0, 4.26, -11.847], [-2.424, 1.959, -11.747], [1.686, 2.527, -11.654], [-4.269, 3.319, -11.52], [-6.139, 8.415, -11.288], [-6.251, 4.816, -11.21], [-3.928, 7.158, -10.948], [-9.404, 5.126, -10.931], [-7.89, 3.751, -10.631], [-1.7, 7.277, -10.122], [-4.232, 5.047, -9.942], [-0.118, 5.42, -9.749], [-11.437, 5.466, -9.593], [-1.945, 1.213, -9.602], [-5.836, 6.865, -9.553], [-9.641, 6.966, -9.52], [-7.704, 5.418, -9.409], [-1.877, 8.136, -7.82], [-3.844, 4.105, -7.779], [-0.072, 4.097, -7.762], [-1.952, 2.692, -7.754], [-7.638, 9.533, -7.68], [-5.747, 8.138, -7.585], [1.927, 2.83, -7.619], [-7.652, 4.013, -7.57], [-5.758, 6.764, -5.72], [-1.905, 6.818, -5.829], [-9.613, 6.814, -5.761], [-1.943, 1.366, -5.791], [-7.69, 5.444, -5.725], [-3.82, 5.437, -5.809], [-11.539, 5.464, -5.766], [-0.016, 5.427, -5.797], [-7.693, 4.08, -3.846], [-3.846, 4.08, -3.846], [-7.693, 9.519, -3.846], [0.0, 4.08, -3.846], [-5.77, 8.159, -3.846], [-5.77, 2.72, -3.846], [-9.616, 8.159, -3.846], [-1.923, 2.72, -3.846], [-5.77, 6.8, -1.923], [-1.923, 6.8, -1.923], [-9.616, 6.8, -1.923], [-1.923, 1.36, -1.923], [-7.693, 5.44, -1.923], [-3.846, 5.44, -1.923], [-11.539, 5.44, -1.923], [0.0, 5.44, -1.923], [-7.693, 4.08, 0.0], [-3.846, 4.08, 0.0], [-7.693, 9.519, 0.0], [0.0, 4.08, 0.0], [-5.77, 8.159, 0.0], [-5.77, 2.72, 0.0], [-9.616, 8.159, 0.0], [-1.923, 2.72, 0.0], [-5.77, 6.8, 1.923], [-1.923, 6.8, 1.923], [-9.616, 6.8, 1.923], [-1.923, 1.36, 1.923], [-7.693, 5.44, 1.923], [-3.846, 5.44, 1.923], [-11.539, 5.44, 1.923], [0.0, 5.44, 1.923], [-7.693, 4.08, 3.846], [-3.846, 4.08, 3.846], [-7.693, 9.519, 3.846], [0.0, 4.08, 3.846], [-5.77, 8.159, 3.846], [-5.77, 2.72, 3.846], [-9.616, 8.159, 3.846], [-1.923, 2.72, 3.846], [-5.766, 6.796, 5.779], [-1.923, 6.801, 5.781], [-9.623, 6.78, 5.72], [-1.931, 1.373, 5.812], [-7.69, 5.435, 5.768], [-3.842, 5.428, 5.792], [-11.553, 5.441, 5.76], [-0.008, 5.442, 5.768], [1.901, 2.722, 7.594], [-7.684, 4.058, 7.678], [-7.714, 9.506, 7.666], [-0.022, 4.092, 7.694], [-3.836, 4.072, 7.737], [-5.776, 8.155, 7.711], [-5.766, 2.715, 7.718], [-1.927, 2.697, 7.798], [-9.611, 6.689, 9.393], [-7.667, 5.411, 9.59], [-0.024, -0.01, 9.585], [-0.054, 5.491, 9.6], [-3.843, 5.467, 9.644], [-5.759, 6.788, 9.646], [-1.948, 6.862, 9.702], [-1.955, 1.342, 9.788], [1.901, 2.732, 11.123], [-0.061, 3.952, 11.326], [-7.646, 9.38, 11.382], [-7.697, 4.142, 11.572], [-5.694, 8.084, 11.61], [-3.785, 4.195, 11.639], [-5.766, 2.814, 11.635], [-1.997, 2.683, 11.784], [-9.551, 7.153, 13.138], [-4.341, 2.568, 13.366], [-7.801, 10.06, 13.598], [-7.745, 5.405, 13.613], [-0.307, 4.274, 13.599], [-5.75, 7.156, 13.879], [-3.468, 4.794, 13.964], [-2.063, 2.948, 14.16], [0.901, 6.3, 14.4], [-2.444, 7.952, 14.405], [1.76, 4.122, 14.465], [-9.832, 5.476, 14.564], [-5.694, 4.935, 14.586], [-1.525, 5.864, 14.655], [-8.082, 7.708, 14.743], [-6.448, 8.92, 14.848], [-0.576, 1.075, 14.929], [-4.442, 8.892, 14.926], [1.201, 2.168, 14.956], [-3.913, 6.412, 15.663], [-0.163, 3.356, 15.86], [-4.048, 2.291, 15.845], [-7.777, 5.559, 16.055], [-7.831, 9.829, 16.066], [-1.942, 2.187, 16.165], [1.932, 3.261, 16.321], [-5.751, 9.869, 16.372], [-6.174, 7.572, 16.385], [-2.424, 4.243, 16.318], [-1.974, 6.794, 16.373], [-5.772, 5.539, 16.461], [-6.261, 3.425, 16.497], [1.447, 5.489, 16.524], [-10.081, 6.625, 16.652], [-0.714, 5.585, 17.45], [-8.252, 7.817, 17.59], [-0.664, 1.309, 17.573], [-4.426, 4.54, 17.547], [-4.5, 8.851, 17.591], [-1.146, 3.478, 17.748], [2.731, 4.556, 17.873], [-4.96, 6.692, 17.763], [-4.984, 2.396, 17.75], [-8.785, 5.646, 17.874], [-2.927, 2.381, 18.017], [0.912, 3.494, 18.089], [-6.756, 5.679, 18.202], [-2.976, 6.743, 18.056], [-6.745, 10.051, 18.184], [1.422, 5.683, 19.101], [-10.095, 6.814, 19.161], [-6.259, 3.484, 19.096], [-2.425, 4.575, 19.066], [-6.251, 7.873, 19.133], [-4.214, 3.482, 19.34], [-0.382, 4.627, 19.335], [-8.052, 6.83, 19.433], [-4.221, 7.88, 19.405], [-0.368, 0.302, 19.402], [-0.822, 6.792, 19.566], [-0.818, 2.507, 19.633], [-8.52, 4.636, 19.672], [-4.669, 5.738, 19.634], [-8.529, 9.0, 19.668], [-2.918, 2.562, 20.687], [0.922, 3.738, 20.753], [-6.758, 5.858, 20.74], [-2.898, 6.941, 20.687], [-6.768, 10.247, 20.75], [-3.375, 4.79, 20.932], [0.477, 5.903, 20.971], [-7.222, 8.041, 20.968], [-7.22, 3.694, 20.962], [0.472, 1.564, 21.011], [-5.171, 3.722, 21.209], [-1.326, 4.833, 21.202], [-9.021, 6.97, 21.289], [-5.179, 8.071, 21.258], [2.525, 5.932, 21.244], [-0.81, 7.014, 22.213], [-0.819, 2.679, 22.246], [-8.534, 4.817, 22.248], [-4.687, 5.908, 22.214], [-8.494, 9.184, 22.221], [-6.472, 4.84, 22.539], [-2.629, 5.968, 22.502], [1.273, 2.639, 22.546], [-6.456, 9.206, 22.576], [-2.565, 1.639, 22.606]]}, "structure_relaxed_in_r2scan": {"lattice_angstrom": [[3.846, 5.44, 0.0], [-11.539, 5.44, 0.0], [2.686, -3.288, 38.493]], "species": ["Ni", "Ni", "Ni", "Ni", "Ni", "Ni", "Ni", "Ni", "Ni", "B", "B", "B", "B", "B", "Ni", "Ni", "Ni", "Ni", "Ni", "Ni", "Si", "Ni", "Ni", "B", "Ni", "Ni", "Ni", "Ni", "Ni", "Si", "Ni", "Si", "Si", "Si", "Si", "Si", "Ni", "Si", "Ni", "Ni", "Ni", "B", "Si", "Si", "Si", "Si", "Si", "Si", "Si", "Si", "Si", "Si", "Si", "Si", "Si", "Si", "Si", "Si", "Si", "Si", "Si", "Si", "Si", "Si", "Si", "Si", "Si", "Si", "Si", "Si", "Si", "Si", "Si", "Si", "Si", "Si", "Si", "Si", "Si", "Si", "Si", "Si", "Si", "Si", "Si", "Si", "Si", "Si", "Si", "Si", "Si", "Si", "Si", "Si", "Si", "Si", "Si", "Si", "Si", "Si", "Si", "Si", "Si", "Si", "Si", "Si", "Si", "Si", "Si", "Si", "Si", "Si", "Si", "Si", "Si", "Si", "Si", "Si", "Si", "Si", "Si", "Si", "Si", "Si", "Si", "Si", "Si", "Si", "Si", "Si", "Si", "Si", "Si", "Si", "Si", "Si", "Si", "Si", "Si", "Ni", "Si", "Si", "Si", "Si", "Si", "Ni", "Si", "Si", "Ni", "Ni", "Ni", "Ni", "Ni", "B", "Ni", "Ni", "B", "Ni", "Ni", "Ni", "Ni", "Ni", "B", "B", "B", "Ni", "Ni", "B", "B", "Ni", "Ni", "Ni", "Ni", "Ni", "Ni", "Ni", "Ni", "B", "B", "B", "B", "B", "Ni", "Ni", "Ni", "Ni", "Ni", "Ni", "Ni", "Ni", "Ni", "Ni", "B", "B", "B", "B", "B", "Ni", "Ni", "Ni", "Ni", "Ni", "Ni", "Ni", "Ni", "Ni", "Ni", "B", "B", "B", "B", "B", "Ni", "Ni", "Ni", "Ni", "Ni", "Ni", "Ni", "Ni", "Ni", "Ni", "B", "B", "B", "B", "B"], "cartesian_positions_angstrom": [[-9.654, 5.953, -15.728], [-5.792, 7.028, -15.759], [1.877, 4.878, -15.68], [-2.0, 3.798, -15.643], [-5.66, 2.771, -15.662], [-3.994, 8.239, -14.762], [-7.857, 7.115, -14.702], [-0.198, 0.553, -14.574], [-0.194, 4.932, -14.463], [-0.565, 6.982, -14.528], [-0.679, 2.746, -14.482], [-8.333, 9.313, -14.488], [-4.519, 6.067, -14.457], [-8.366, 4.946, -14.455], [-4.046, 4.012, -14.279], [1.419, 2.887, -14.185], [-6.258, 9.371, -14.136], [-2.405, 6.125, -14.119], [-2.433, 1.636, -14.116], [-6.311, 4.905, -14.076], [-5.802, 2.855, -13.206], [-9.705, 6.216, -13.156], [-5.753, 7.14, -13.132], [-3.787, 7.157, -13.048], [-1.918, 3.829, -13.011], [1.93, 4.944, -12.927], [-7.976, 8.374, -12.67], [-0.344, 1.989, -12.615], [-4.173, 9.132, -12.56], [-7.629, 6.056, -12.537], [-0.489, 6.503, -12.529], [-3.469, 5.239, -12.285], [-7.528, 10.56, -12.139], [-0.055, 4.286, -11.874], [-2.42, 1.995, -11.737], [1.66, 2.586, -11.641], [-4.308, 3.303, -11.5], [-6.128, 8.418, -11.279], [-6.248, 4.868, -11.18], [-3.943, 7.121, -10.982], [-9.396, 5.114, -10.925], [-7.877, 3.744, -10.624], [-1.73, 7.276, -10.083], [-4.21, 5.046, -9.94], [-0.152, 5.416, -9.719], [-11.435, 5.471, -9.598], [-1.953, 1.201, -9.594], [-5.836, 6.864, -9.553], [-9.655, 6.99, -9.54], [-7.712, 5.432, -9.409], [-1.876, 8.143, -7.808], [-3.832, 4.1, -7.764], [-0.065, 4.078, -7.751], [-1.948, 2.673, -7.742], [-7.629, 9.538, -7.683], [-5.744, 8.133, -7.592], [1.941, 2.821, -7.62], [-7.651, 4.027, -7.572], [-5.75, 6.766, -5.72], [-1.898, 6.819, -5.821], [-9.614, 6.816, -5.762], [-1.944, 1.358, -5.783], [-7.689, 5.449, -5.721], [-3.812, 5.439, -5.802], [-11.537, 5.462, -5.768], [-0.015, 5.419, -5.796], [-7.693, 4.08, -3.846], [-3.846, 4.08, -3.846], [-7.693, 9.519, -3.846], [0.0, 4.08, -3.846], [-5.77, 8.159, -3.846], [-5.77, 2.72, -3.846], [-9.616, 8.159, -3.846], [-1.923, 2.72, -3.846], [-5.77, 6.8, -1.923], [-1.923, 6.8, -1.923], [-9.616, 6.8, -1.923], [-1.923, 1.36, -1.923], [-7.693, 5.44, -1.923], [-3.846, 5.44, -1.923], [-11.539, 5.44, -1.923], [0.0, 5.44, -1.923], [-7.693, 4.08, 0.0], [-3.846, 4.08, 0.0], [-7.693, 9.519, 0.0], [0.0, 4.08, 0.0], [-5.77, 8.159, 0.0], [-5.77, 2.72, 0.0], [-9.616, 8.159, 0.0], [-1.923, 2.72, 0.0], [-5.77, 6.8, 1.923], [-1.923, 6.8, 1.923], [-9.616, 6.8, 1.923], [-1.923, 1.36, 1.923], [-7.693, 5.44, 1.923], [-3.846, 5.44, 1.923], [-11.539, 5.44, 1.923], [0.0, 5.44, 1.923], [-7.693, 4.08, 3.846], [-3.846, 4.08, 3.846], [-7.693, 9.519, 3.846], [0.0, 4.08, 3.846], [-5.77, 8.159, 3.846], [-5.77, 2.72, 3.846], [-9.616, 8.159, 3.846], [-1.923, 2.72, 3.846], [-5.768, 6.801, 5.786], [-1.921, 6.805, 5.784], [-9.626, 6.783, 5.724], [-1.935, 1.369, 5.809], [-7.693, 5.436, 5.767], [-3.842, 5.433, 5.788], [-11.555, 5.438, 5.762], [-0.011, 5.436, 5.766], [1.898, 2.721, 7.6], [-7.684, 4.063, 7.679], [-7.717, 9.508, 7.673], [-0.029, 4.084, 7.691], [-3.835, 4.081, 7.734], [-5.778, 8.159, 7.722], [-5.764, 2.723, 7.718], [-1.934, 2.694, 7.793], [-9.609, 6.695, 9.402], [-7.671, 5.406, 9.591], [-0.026, -0.005, 9.584], [-0.056, 5.485, 9.584], [-3.841, 5.484, 9.631], [-5.766, 6.796, 9.658], [-1.943, 6.871, 9.696], [-1.967, 1.338, 9.777], [1.893, 2.743, 11.126], [-0.08, 3.954, 11.318], [-7.649, 9.39, 11.384], [-7.718, 4.147, 11.58], [-5.703, 8.071, 11.643], [-3.797, 4.228, 11.64], [-5.77, 2.842, 11.618], [-2.013, 2.695, 11.743], [-9.521, 7.138, 13.128], [-4.346, 2.596, 13.366], [-7.796, 10.041, 13.607], [-7.744, 5.438, 13.597], [-0.262, 4.305, 13.597], [-5.775, 7.15, 13.938], [-3.497, 4.773, 13.992], [-2.047, 2.984, 14.157], [0.899, 6.338, 14.398], [-2.442, 7.946, 14.414], [1.775, 4.162, 14.488], [-9.841, 5.486, 14.558], [-5.726, 4.892, 14.609], [-1.536, 5.866, 14.634], [-8.078, 7.752, 14.732], [-6.43, 8.95, 14.89], [-0.568, 1.099, 14.874], [-4.422, 8.928, 14.903], [1.215, 2.211, 14.942], [-3.924, 6.436, 15.592], [-0.159, 3.363, 15.87], [-4.048, 2.309, 15.848], [-7.791, 5.588, 16.066], [-7.821, 9.884, 16.086], [-1.934, 2.236, 16.202], [1.934, 3.315, 16.348], [-5.749, 9.917, 16.388], [-6.161, 7.595, 16.39], [-2.419, 4.281, 16.319], [-1.968, 6.801, 16.362], [-5.76, 5.569, 16.464], [-6.262, 3.427, 16.514], [1.442, 5.525, 16.512], [-10.07, 6.656, 16.642], [-0.705, 5.611, 17.461], [-8.24, 7.817, 17.577], [-0.65, 1.308, 17.555], [-4.432, 4.551, 17.545], [-4.503, 8.885, 17.591], [-1.158, 3.459, 17.739], [2.719, 4.55, 17.871], [-4.977, 6.723, 17.806], [-4.983, 2.393, 17.758], [-8.789, 5.676, 17.892], [-2.937, 2.382, 18.03], [0.897, 3.512, 18.096], [-6.756, 5.69, 18.198], [-2.986, 6.754, 18.034], [-6.745, 10.077, 18.199], [1.438, 5.7, 19.089], [-10.074, 6.836, 19.156], [-6.254, 3.487, 19.087], [-2.402, 4.587, 19.046], [-6.243, 7.889, 19.132], [-4.197, 3.517, 19.355], [-0.363, 4.654, 19.36], [-8.034, 6.858, 19.452], [-4.207, 7.896, 19.411], [-0.347, 0.341, 19.418], [-0.838, 6.798, 19.569], [-0.821, 2.495, 19.616], [-8.514, 4.639, 19.667], [-4.663, 5.722, 19.624], [-8.526, 9.001, 19.654], [-2.916, 2.539, 20.678], [0.925, 3.697, 20.741], [-6.746, 5.839, 20.74], [-2.901, 6.92, 20.692], [-6.76, 10.221, 20.747], [-3.373, 4.732, 20.91], [0.463, 5.851, 20.93], [-7.223, 8.001, 20.968], [-7.224, 3.652, 20.949], [0.463, 1.512, 20.99], [-5.179, 3.7, 21.206], [-1.334, 4.805, 21.205], [-9.026, 6.942, 21.3], [-5.179, 8.036, 21.264], [2.519, 5.894, 21.244], [-0.793, 6.992, 22.214], [-0.817, 2.642, 22.228], [-8.534, 4.786, 22.23], [-4.651, 5.872, 22.218], [-8.491, 9.153, 22.207], [-6.465, 4.82, 22.518], [-2.61, 5.964, 22.511], [1.272, 2.617, 22.532], [-6.451, 9.164, 22.558], [-2.559, 1.604, 22.588]]}}], "notes_on_the_results": {"notes": ["the chemical potentials given are in the middle of the range that the two crystals allow; the search could add or remove atoms at those, as if from a reservoir, and the interface energy includes what that gained; had the two crystals been their only source, with pure elements left over, the same cells would give about 0.8 J/m², or less if those elements reacted in turn", "in all of its cells the two crystals have mixed, so the interface isn't abrupt: the barrier there is that of the mixed layer found, and not of the contact's own crystal and face, and the interface energy includes the heat of that reaction, as far as this thin cell and short search let it go"]}, "run_times": ["structure search with the learned potential PET-MAD, 4 runs (177 to 243 atoms): 819 to 1,721 s each on 16 vCPUs (AMD EPYC, Intel Xeon).", "r²SCAN relaxation in our DFT code, 3 runs (177 to 243 atoms): 134 to 247 s each on 16 vCPUs (AMD EPYC).", "r²SCAN single point in our DFT code (243 atoms): 1,761 s on 16 vCPUs (AMD EPYC).", "r²SCAN single point in our DFT code, 2 runs (177 to 227 atoms): 190 to 394 s each on 16 vCPUs (AMD EPYC, Intel Xeon)."]}